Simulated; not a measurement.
{"formula": "La4Cu3Zn", "space_group": "Pmm2", "property": "relaxed structure and formation energy", "method": {"name": "r²SCAN", "program": "dft", "known_error": "On alloys and other crystals with few anions or none in our tests, it missed measured formation enthalpies by 0.05 eV per atom and volumes by 1.5% on average. Its competing phases and elements may have used any of our builds. Put on one zero, their energies agreed within 0.13 meV per atom in nine of ten, but about one magnetic run in fifty ended in another state."}, "notes": ["A learned potential took the relaxation's first steps, and DFT finished it. No distortion of lower symmetry was looked for, except any that an order of spins or orbitals brings, so the crystal may be unstable against one.", "The hull is built from a list of measured and predicted phases of these elements, in the same method. Most of those were relaxed by a learned potential and then loosely by DFT, which in a few left the potential's cell as it was.", "In our tests the cohesive energies of 22 transition metals missed by 0.4 eV per atom on average, and a compound carries its elements' errors in proportion.", "The states at the Fermi level are averaged over about 0.1 eV.", "A label such as La1 counts that element's sites, in the structure's order.", "The formation energy is relative to double hcp La, fcc Cu and hcp Zn."], "caution": "Some of these results are doubtful; see the notes after them.", "structure": {"cell": {"a": 4.485, "b": 4.5, "c": 9.998}, "sites": [["La", "1a", 0, 0, 0], ["La", "1b", 0, 0.5, 0.3088], ["La", "1c", 0.5, 0, 0.4939], ["La", "1d", 0.5, 0.5, 0.7877], ["Cu", "1a", 0, 0, 0.698], ["Cu", "1b", 0, 0.5, 0.5937], ["Cu", "1c", 0.5, 0, 0.2059], ["Zn", "1d", 0.5, 0.5, 0.0961]], "relaxed_in": "r²SCAN", "before_relaxation": {"source": "a calculated one from the Alexandria database", "space_group": "Pmm2", "cell": {"a": 3.965, "b": 4.612, "c": 11.19}, "sites": [["La", "1a", 0, 0, 0], ["La", "1b", 0, 0.5, 0.2945], ["La", "1c", 0.5, 0, 0.5038], ["La", "1d", 0.5, 0.5, 0.7803], ["Cu", "1a", 0, 0, 0.7074], ["Cu", "1b", 0, 0.5, 0.5789], ["Cu", "1c", 0.5, 0, 0.21], ["Zn", "1d", 0.5, 0.5, 0.078]]}}, "values": {"formation_energy_eV_per_atom": -0.186, "energy_above_hull_meV_per_atom": 18, "cohesive_energy_eV_per_atom": 3.8, "band_gap_eV": 0.0, "states_at_fermi_level_per_eV_per_atom": 0.92, "unenhanced_sommerfeld_coefficient_mJ_per_K2_per_mol_of_atoms": 2.16, "density_g_per_cm3": 6.68, "volume_Å3_per_atom": 25.23, "magnetic_order": "none", "dimensions_of_bonding": 3, "is_polar": true, "nearest_neighbours_Å": {"Cu–Cu": 2.48, "Cu–Zn": 2.5, "La–Cu": 2.85}, "neighbours": {"La1": "3 Cu (1 at 3.02 and 2 at 3.04 Å), 4 Zn at 3.32 Å and 6 La at 3.82 Å", "La2": "5 Cu (1 at 2.85 and 4 at 3.34 Å), 2 Zn at 3.09 Å and 6 La (4 at 3.68 and 2 at 3.82 Å)", "La3": "7 Cu (1 at 2.88, 2 at 3.03 and 4 at 3.33 Å) and 6 La (4 at 3.68 and 2 at 3.70 Å)", "La4": "6 Cu (2 at 2.96 and 4 at 3.30 Å), 1 Zn at 3.08 Å and 6 La (2 at 3.70 and 4 at 3.82 Å)", "Cu1": "2 Cu at 2.48 Å (130° apart) and 7 La (1 at 3.02, 2 at 3.03 and 4 at 3.30 Å)", "Cu2": "2 Cu at 2.48 Å (130° apart) and 7 La (1 at 2.85, 2 at 2.96 and 4 at 3.33 Å)", "Cu3": "2 Zn at 2.50 Å (128° apart) and 7 La (1 at 2.88, 2 at 3.04 and 4 at 3.34 Å)", "Zn": "2 Cu at 2.50 Å (128° apart) and 7 La (1 at 3.08, 2 at 3.09 and 4 at 3.32 Å)"}, "lowest_mixture_of_other_formulas": [{"formula": "LaCu2", "space_group": "P6/mmm", "share_of_atoms": 0.375, "formation_energy_eV_per_atom": -0.195, "structure_is_from": "the Materials Project"}, {"formula": "La2Zn", "space_group": "I4/mmm", "share_of_atoms": 0.375, "formation_energy_eV_per_atom": -0.242, "structure_is_by_analogy": true}, {"formula": "LaCu", "space_group": "Pnma", "share_of_atoms": 0.25, "formation_energy_eV_per_atom": -0.162, "structure_is_from": "the Materials Project"}], "energy_above_that_mixture_meV_per_atom": 18}, "notes_on_the_results": {"notes": ["The crystal's relaxation moved far from the starting structure.", "Another structure of this formula, one from Alexandria in space group Pmm2 too, with much the same sites, lies 11 meV per atom above the crystal.", "No lower state came from starting with parallel or opposed spins."]}, "run_times": {"relaxation_and_ground_state": ["The learned potential PET-MAD, first guess at the structure, which DFT may not use (8 atoms): 12 s on 4 vCPUs (Intel Xeon).", "r²SCAN single point, 21 runs (8 atoms): from 18 s (180 k-points, light settings) to 1.8 min (180 k-points, spin-polarised, light settings) on 4 vCPUs (AMD EPYC), summing to 20 min.", "r²SCAN single point, 2 runs (spin-polarised): 58 s (16 atoms, 96 k-points, light settings) and 63 s (8 atoms, 432 k-points) on 16 vCPUs (AMD EPYC).", "r²SCAN relaxation, 3 runs (8 atoms): from 16 s (196 k-points, 4 steps) to 52 s (196 k-points, spin-polarised, 5 steps) on 16 vCPUs (AMD EPYC), summing to 95 s.", "r²SCAN single point with band energies (8 atoms, 216 k-points, bands at 225 k-points): 26 s on 16 vCPUs (AMD EPYC).", "Together these used 2.4 vCPU-hours."]}}